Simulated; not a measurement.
{"formula": "La5Al4Br4", "space_group": "I4/mcm", "property": "surface energy and work function", "of": {"face": "(0 0 1)", "termination": "half a plane of Br, with Br at 1.86 Å beneath it as cut"}, "method": {"name": "r²SCAN+rVV10 on a slab", "program": "dft", "known_error": "In our r²SCAN tests, work functions were 0.2 eV too low on average and up to 0.7 (37 faces of 16 crystals), and five elements' mean surface energies within 21% of measurement; compounds' are untested."}, "notes": ["The surface stress is rough: in our test on one face of a metal, it went from 0.8 to 1.9 N/m with the mesh and the thickness.", "The cut leaves half of one plane on each side, and a face that ends in a whole plane can have very different values.", "The cut breaks 17.4 La–Br (3.23 to 3.40 Å) bonds per nm², for the two new faces together.", "The slab is bare and stoichiometric. A learned potential (PET-OMat) chose its cut and starting positions, from which r²SCAN+rVV10 relaxed it. A reconstruction may have been missed, and no other thickness was tried."], "caution": "Some of these results are doubtful; see the notes after them.", "structure": {"cell": {"a": 8.298, "c": 20.069}, "sites": [["La", "4a", 0, 0, 0.25], ["La", "16l", 0.1615, 0.6615, 0.1132], ["Al", "16l", 0.1422, 0.6422, 0.2799], ["Br", "8f", 0, 0, 0.0924], ["Br", "8h", 0.3566, 0.8566, 0]], "relaxed_in": "r²SCAN+rVV10", "starting_structure": "a measured one from the Crystallography Open Database", "slab": {"atoms": 52, "thickness_A": 20.1, "surface_cell": {"a": 8.3, "b": 8.3, "gamma": 90.0}}}, "values": {"surface_energy_J_per_m2": 0.34, "work_function_eV": 3.46, "tensile_surface_stress_averaged_over_directions_N_per_m": 0.2, "outer_atoms_move_out_from_slab_middle_A": {"Br": -0.25}}, "ground_state": {"method": "r²SCAN+rVV10", "program": "dft", "energy_above_hull_meV_per_atom": 0, "magnetic_order": "none"}, "notes_on_the_results": {"notes": ["The atoms of so soft a crystal can stay where the learned potential left them, with forces under the limit, so the outer atoms' moves are unsure."]}, "run_times": {"this_property": ["The learned potential PET-OMat, first guess at the structure, which DFT may not use (26 atoms): 11 s on 4 vCPUs (AMD EPYC).", "The learned potential PET-OMat, screening and relaxations of candidate slabs, 2 runs (at most 112 atoms): 2.1 min (1 face) and 6.2 min (13 faces) on 16 vCPUs (AMD EPYC).", "r²SCAN+rVV10 relaxation in a fixed cell, 2 runs (cell with vacuum, 5 steps): 58 s (52 atoms, 25 k-points) and 3.2 min (78 atoms, 10 k-points) on 16 vCPUs (AMD EPYC).", "r²SCAN+rVV10 single point, 4 runs: from 25 s (26 atoms, 7×7×7 k-mesh) to 3.4 min (78 atoms, 21 k-points, cell with vacuum) on 16 vCPUs (AMD EPYC), summing to 7.2 min.", "Together these used 5.3 vCPU-hours.", "These runs were for 2 cuts of its faces together."]}}